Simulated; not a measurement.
{"formula": "Li4Tb3SbS8", "space_group": "R-3m", "property": "relaxed structure and formation energy", "method": {"name": "r²SCAN", "program": "our DFT code", "known_error": "On compounds of trivalent lanthanides with 4f in the core in our tests, it missed measured volumes by 1.5% and five formation enthalpies by 0.1 eV per atom on average. Its competing phases and elements may have used any of our builds. Put on one zero, their energies agreed within 0.13 meV per atom in nine of ten, but about one magnetic run in fifty ended in another state."}, "notes": ["A learned potential took the relaxation's first steps, and DFT finished it. No distortion of lower symmetry was looked for, except any that an order of spins or orbitals brings, so the crystal may be unstable against one.", "The values with spin–orbit coupling rest on a further run, with no atom moved. All the others leave it out.", "The hull is built from a list of measured and predicted phases of these elements, in the same method. Most of those were relaxed by a learned potential and then loosely by DFT, which in a few left the potential's cell as it was.", "A label such as Li1 counts that element's sites, in the structure's order.", "The formation energy is relative to bcc Li, hcp Tb (taken without spin, though weak 5d moments would lower that metal by about 20 meV per atom in r²SCAN with 4f frozen), rhombohedral Sb and orthorhombic S₈.", "Our list of phases has no other structure of this formula, so none was compared.", "Tb is calculated as trivalent, with its 4f electrons held in the core, so their moment and levels are left out. Its PAW file is pslibrary's, regenerated with an added f projector that was set by agreement with VASP.", "Holding 4f in the core leaves false steps in formation energy from one lanthanide to the next. The energy above the hull mostly cancels these steps. A frozen 4f shell overstates the lanthanides' contraction. In our r²SCAN tests against measured cells, insulators' volumes were typically 2% too large with Pr or Nd and 1 to 2% too small with Dy to Tm, against 0.5% too large with Y, La or Lu.", "The gap in r²SCAN is typically 20 to 30% too narrow, by our tests.", "Its values with spin–orbit coupling are our DFT code's without it, plus the changes that VASP finds in r²SCAN, since our DFT code can't add it with our PAW files that hold 4f electrons in the core."], "caution": "Some of these results are doubtful; see the notes after them.", "structure": {"cell": {"a": 7.845, "c": 18.529}, "sites": [["Li", "3a", 0, 0, 0], ["Li", "9e", 0.5, 0, 0], ["Tb", "9d", 0.5, 0, 0.5], ["Sb", "3b", 0, 0, 0.5], ["S", "6c", 0, 0, 0.2501], ["S", "18h", 0.1663, 0.8337, 0.5837]], "relaxed_in": "r²SCAN", "before_relaxation": {"source": "a calculated one from the Alexandria database", "space_group": "R-3m", "cell": {"a": 7.865, "c": 18.559}, "sites": [["Li", "3a", 0, 0, 0], ["Li", "9e", 0.5, 0, 0], ["Tb", "9d", 0.5, 0, 0.5], ["Sb", "3b", 0, 0, 0.5], ["S", "6c", 0, 0, 0.2502], ["S", "18h", 0.1664, 0.8336, 0.584]]}}, "values": {"formation_energy_eV_per_atom": -1.771, "energy_above_hull_meV_per_atom": 14, "band_gap_eV": 1.86, "density_g_per_cm3": 4.45, "volume_Å3_per_atom": 20.58, "magnetic_order_without_4f_moments": "none", "formation_energy_with_spin_orbit_eV_per_atom": -1.765, "band_gap_with_spin_orbit_eV": 1.84, "dimensions_of_bonding": 3, "is_polar": false, "nearest_neighbours_Å": {"Li–S": 2.74, "Sb–S": 2.74, "Tb–S": 2.74}, "neighbours": {"Li1": "6 S at 2.74 Å [LiS₆ octahedron]", "Li2": "6 S at 2.74 Å [LiS₆ octahedron]", "Tb": "6 S (2 at 2.74 and 4 at 2.75 Å) [TbS₆ octahedron]", "Sb": "6 S at 2.74 Å [SbS₆ octahedron]", "S1": "3 Li at 2.74 Å and 3 Tb at 2.74 Å", "S2": "3 Li at 2.74 Å, 1 Sb at 2.74 Å and 2 Tb at 2.75 Å"}, "shortest_distances_of_other_pairs_Å": {"Li–Tb": 3.83, "Li–Sb": 3.83, "Li–Li": 3.92, "Tb–Tb": 3.92, "Tb–Sb": 3.92}, "lowest_mixture_of_other_formulas": [{"formula": "LiTbS2", "space_group": "R-3m", "share_of_atoms": 0.75, "formation_energy_eV_per_atom": -2.118, "structure_is_from": "the Materials Project"}, {"formula": "LiSbS2", "space_group": "Pnma", "share_of_atoms": 0.25, "formation_energy_eV_per_atom": -0.787, "structure_is_from": "our own calculations"}], "energy_above_that_mixture_meV_per_atom": 14}, "notes_on_the_results": {"notes": ["Through its 6 S, Li1 shares edges with 6 Li and 6 Tb, and corners with 6 Sb. Through its 6 S, Li2 shares edges with 6 Li, 4 Tb and 2 Sb, and corners with 6 Tb. Through its 6 S, Tb shares edges with 6 Li, 4 Tb and 2 Sb, and corners with 6 Li. Through its 6 S, Sb shares edges with 6 Li and 6 Tb, and corners with 6 Li.", "No moments survive from a start with parallel spins.", "Whether the band gap is direct is left open, since the calculated cell is nearly 4 copies of a smaller one, whose bands it folds together.", "In VASP's r²SCAN, the gap with spin–orbit coupling is 1.86 eV, against 1.88 eV without it."]}, "run_times": {"relaxation_and_ground_state": ["The learned potential PET-OMat, first guess at the structure, which DFT may not use (16 atoms): 10 s on 4 vCPUs (AMD EPYC).", "Our DFT code, r²SCAN single point, 2 runs (16 atoms): 23 s (3×3×3 k-mesh, spin-polarised) and 32 s (5×5×5 k-mesh) on 4 vCPUs (Intel Xeon).", "Our DFT code, r²SCAN relaxation (16 atoms, 3×3×3 k-mesh, 6 steps): 24 s on 4 vCPUs (Intel Xeon).", "Our DFT code, r²SCAN single point with band energies, 2 runs (16 atoms, 3×3×3 k-mesh): 20 s (bands at 27 k-points) and 28 s (bands at 40 k-points) on 4 vCPUs (Intel Xeon)."]}}